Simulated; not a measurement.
{"formula": "Bi2AlSe4Br", "space_group": "C2/m", "property": "Bader charges", "method": {"name": "r²SCAN+rVV10, with Bader's analysis of the density", "program": "our DFT code", "known_error": "In our tests on over 100 crystals, our DFT code's and VASP's mean charges of an element differed by 0.01 e in the median, and by about 0.3 e at most, in perchlorates, where our DFT code's match a calculation with all the electrons."}, "notes": ["Sites are numbered by element in the order of the structure's list, and are given only where an element's atoms differ by 0.05 e or more.", "A Bader charge is not an oxidation state: in a salt it's usually smaller, and in an alloy it also counts how the atoms share the space.", "Our own script averages the atoms' charges, and gives any maximum of the density on a bond between two like atoms of a non-metal or metalloid to those atoms.", "The values leave out spin–orbit coupling.", "The remaining notes are on the crystal's structure and ground state.", "Without spin–orbit coupling, the gap in r²SCAN+rVV10 of a compound of Pb, Bi or Po can be far wider than the real one, as it is in PbTe and Bi₂Te₃.", "With spin–orbit coupling a gap in r²SCAN+rVV10 is usually too narrow, so it needn't be nearer the real one than the gap without."], "values": {"mean_charges_e": {"Bi": 1.19, "Al": 2.2, "Se": -0.98, "Br": -0.64}, "charges_of_unlike_sites_e": {"Se1": -0.86, "Se2": -1.11}, "mean_basin_volumes_Å3": {"Bi": 23.8, "Al": 5.9, "Se": 30.4, "Br": 33.3}}, "structure": {"cell": {"a": 12.704, "b": 3.918, "c": 9.482, "beta": 117.97}, "sites": [["Bi", "4i", 0.2062, 0, 0.7476], ["Al", "2a", 0, 0, 0], ["Se", "4i", 0.1553, 0, 0.2926], ["Se", "4i", 0.3895, 0, 0.06], ["Br", "2d", 0, 0.5, 0.5]], "relaxed_in": "r²SCAN+rVV10", "starting_structure": "a calculated one, made by putting other elements into a structure from the Materials Project or the Crystallography Open Database and relaxing it with the learned potential PET-OMat"}, "ground_state": {"method": "r²SCAN+rVV10", "program": "our DFT code", "energy_above_hull_meV_per_atom": 20, "magnetic_order": "none"}, "run_times": {"this_property": ["Our DFT code, r²SCAN+rVV10 single point with Bader charges (8 atoms, 200 k-points): 49 s on 4 vCPUs (Intel Xeon)."]}}